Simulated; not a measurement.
{"series": "AlN with 16 X on cation sites, in a cell of 48 formula units, as a film at -3% strain", "what_changes": "the element X", "about": "These values are gathered from the members' own records, and the series may have further members that aren't given here. A pair of members is compared in the methods that have both. The methods disagree on it if two put it in opposite orders, each by more than any stated margin, and it's otherwise too close to tell if one is within that margin. Signs are counted likewise. A percentage is null where the mean size is within the margin. Agreement between methods doesn't show that they're right.", "quantities": [{"quantity": "the wurtzite phase's gap, in eV", "methods_and_checks": ["DFT, from structures that the learned potential PET-MAD proposed. Each semilocal functional has its own relaxations, and any other method is a single point on those of r²SCAN+rVV10. A film is a bulk cell, strained from its own composition's stress-free wurtzite phase. The gap counts a defect's level. The nearest checks against measurements follow. The HSE06 gap, against AlScN, AlBN, AlYN and ZnMgO films: 12% off on 13 values (mark 10%); the changes are 39% off; 7 of 8 go the right way. This missed our marks."], "members": [{"member": "Sc", "r²SCAN+rVV10": 3.96, "r²SCAN": 3.98, "PBEsol": 3.52, "LDA": 3.49, "HSE06": 4.86}, {"member": "Y", "r²SCAN+rVV10": 3.25, "r²SCAN": 3.29, "PBEsol": 2.76, "LDA": 2.83, "HSE06": 3.98}, {"member": "Gd", "r²SCAN+rVV10": 3.08, "r²SCAN": 3.11, "PBEsol": 2.6, "LDA": 2.67, "HSE06": 3.78}, {"member": "La", "r²SCAN+rVV10": 2.29, "r²SCAN": 2.31, "PBEsol": 1.85, "LDA": 1.89, "HSE06": 3.05}, {"member": "Lu", "r²SCAN+rVV10": 3.69, "r²SCAN": 3.71, "PBEsol": 3.15, "LDA": 3.27, "HSE06": 4.45}, {"member": "In", "r²SCAN+rVV10": 2.44, "r²SCAN": 2.46, "PBEsol": 1.96, "LDA": 2.12, "HSE06": 3.24}], "agreement": {"margin": 0.03, "all methods": {"on_each_member's_sign": {"agree": 6, "disagree": 0}, "on_each_pair's_order": {"agree": 15, "disagree": 0}}, "r²SCAN against r²SCAN+rVV10": {"on_each_member's_sign": {"agree": 6, "disagree": 0}, "on_each_pair's_order": {"agree": 15, "disagree": 0}, "mean_difference": 0.025, "mean_absolute_difference_as_percent_of_the_mean_size": 0.8, "mean_absolute_difference_in_changes_between_members_as_percent_of_their_mean_size": 1.1}, "PBEsol against r²SCAN+rVV10": {"on_each_member's_sign": {"agree": 6, "disagree": 0}, "on_each_pair's_order": {"agree": 15, "disagree": 0}, "mean_difference": -0.478, "mean_absolute_difference_as_percent_of_the_mean_size": 15.3, "mean_absolute_difference_in_changes_between_members_as_percent_of_their_mean_size": 5.3}, "LDA against r²SCAN+rVV10": {"on_each_member's_sign": {"agree": 6, "disagree": 0}, "on_each_pair's_order": {"agree": 15, "disagree": 0}, "mean_difference": -0.407, "mean_absolute_difference_as_percent_of_the_mean_size": 13.0, "mean_absolute_difference_in_changes_between_members_as_percent_of_their_mean_size": 6.7}, "HSE06 against r²SCAN+rVV10": {"on_each_member's_sign": {"agree": 6, "disagree": 0}, "on_each_pair's_order": {"agree": 15, "disagree": 0}, "mean_difference": 0.775, "mean_absolute_difference_as_percent_of_the_mean_size": 24.9, "mean_absolute_difference_in_changes_between_members_as_percent_of_their_mean_size": 9.9}}}, {"quantity": "the barrier to uniform reversal by the layered hexagonal structure, in meV per formula unit", "methods_and_checks": ["DFT, from structures that the learned potential PET-MAD proposed. Each semilocal functional has its own relaxations, and any other method is a single point on those of r²SCAN+rVV10. A film is a bulk cell, strained from its own composition's stress-free wurtzite phase. A barrier is its top over the starting state, so it leaves out the larger climb from any lower structure on the way. Barriers have no measured values. The nearest checks against measurements follow, for r²SCAN+rVV10. The steepest slope of a uniform reversal's energy against its polarisation, in stress-free cells, against alloy films' coercive fields: 4.0 times as large on 9 values (mark 50%). This missed our marks. In clamped AlScN it's 6 times. Films switch by nuclei and moving walls. That slope's relative changes, against those of coercive fields: the changes are 39% off; 12 of 14 go the right way. This met our marks."], "members": [{"member": "Sc", "r²SCAN+rVV10": 467.8, "r²SCAN": 476.7, "PBEsol": 417.3, "LDA": 415.9, "HSE06": 462.3}, {"member": "Y", "r²SCAN+rVV10": 476.0, "r²SCAN": 463.1, "PBEsol": 457.7, "LDA": 476.1, "HSE06": 463.8}, {"member": "Gd", "r²SCAN+rVV10": 471.7, "r²SCAN": 454.9, "PBEsol": 457.4, "LDA": 477.4, "HSE06": 452.9}, {"member": "La", "note": "No value, as the reversed state had 1 of its 24 columns turn back."}, {"member": "Lu", "r²SCAN+rVV10": 531.3, "r²SCAN": 526.3, "PBEsol": 495.1, "LDA": 508.1, "HSE06": 532.1}, {"member": "In", "r²SCAN+rVV10": 691.9, "r²SCAN": 671.5, "PBEsol": 658.4, "LDA": 688.4, "HSE06": 675.8}], "agreement": {"margin": 2.0, "all methods": {"on_each_member's_sign": {"agree": 5, "disagree": 0}, "on_each_pair's_order": {"agree": 7, "disagree": 2, "too_close_to_tell": 1}}, "r²SCAN against r²SCAN+rVV10": {"on_each_member's_sign": {"agree": 5, "disagree": 0}, "on_each_pair's_order": {"agree": 8, "disagree": 2}, "mean_difference": -9.24, "mean_absolute_difference_as_percent_of_the_mean_size": 2.4, "mean_absolute_difference_in_changes_between_members_as_percent_of_their_mean_size": 13.9}, "PBEsol against r²SCAN+rVV10": {"on_each_member's_sign": {"agree": 5, "disagree": 0}, "on_each_pair's_order": {"agree": 9, "disagree": 0, "too_close_to_tell": 1}, "mean_difference": -30.6, "mean_absolute_difference_as_percent_of_the_mean_size": 5.8, "mean_absolute_difference_in_changes_between_members_as_percent_of_their_mean_size": 17.8}, "LDA against r²SCAN+rVV10": {"on_each_member's_sign": {"agree": 5, "disagree": 0}, "on_each_pair's_order": {"agree": 9, "disagree": 0, "too_close_to_tell": 1}, "mean_difference": -14.6, "mean_absolute_difference_as_percent_of_the_mean_size": 3.2, "mean_absolute_difference_in_changes_between_members_as_percent_of_their_mean_size": 27.3}, "HSE06 against r²SCAN+rVV10": {"on_each_member's_sign": {"agree": 5, "disagree": 0}, "on_each_pair's_order": {"agree": 8, "disagree": 1, "too_close_to_tell": 1}, "mean_difference": -10.4, "mean_absolute_difference_as_percent_of_the_mean_size": 2.0, "mean_absolute_difference_in_changes_between_members_as_percent_of_their_mean_size": 9.8}}}, {"quantity": "the barrier on the lowest free path found, in meV per formula unit", "methods_and_checks": ["DFT, from structures that the learned potential PET-MAD proposed. Each semilocal functional has its own relaxations, and any other method is a single point on those of r²SCAN+rVV10. A film is a bulk cell, strained from its own composition's stress-free wurtzite phase. A barrier is its top over the starting state, so it leaves out the larger climb from any lower structure on the way. On a free path the rows of atoms needn't reverse in step, so its barrier depends on the cell's size. The main method is r²SCAN+rVV10. The other methods have only the saddle that is highest in the main one. Barriers have no measured values. The nearest checks against measurements follow, for r²SCAN+rVV10. The steepest slope of a uniform reversal's energy against its polarisation, in stress-free cells, against alloy films' coercive fields: 4.0 times as large on 9 values (mark 50%). This missed our marks. In clamped AlScN it's 6 times. Films switch by nuclei and moving walls. That slope's relative changes, against those of coercive fields: the changes are 39% off; 12 of 14 go the right way. This met our marks."], "members": [{"member": "Sc", "r²SCAN+rVV10": 68.8, "r²SCAN": 63.2, "PBEsol": 69.0, "LDA": 73.8, "HSE06": 61.2}, {"member": "Y", "note": "Its own record lists a doubt. In PET-MAD the free path passes through a structure 25 meV per formula unit below both polar states. The barrier that is given counts from the start, and the climb out of that structure is larger. On the free path HSE06 has only a point at the r²SCAN+rVV10 top, and is much lower there. Its own top may lie elsewhere on that path and be higher.", "r²SCAN+rVV10": 19.9, "r²SCAN": 14.1, "PBEsol": 23.4, "LDA": 26.3, "HSE06": 11.1}, {"member": "Gd", "note": "Its own record lists a doubt. In PET-MAD the free path passes through a structure 21 meV per formula unit below both polar states. The barrier that is given counts from the start, and the climb out of that structure is larger. On the free path HSE06 has only a point at the r²SCAN+rVV10 top, and is much lower there. Its own top may lie elsewhere on that path and be higher.", "r²SCAN+rVV10": 17.6, "r²SCAN": 12.6, "PBEsol": 19.8, "LDA": 22.3, "HSE06": 8.5}, {"member": "La", "note": "No value, for a reason that its own record gives."}, {"member": "Lu", "r²SCAN+rVV10": 49.7, "r²SCAN": 42.9, "PBEsol": 50.6, "LDA": 56.2, "HSE06": 35.0}, {"member": "In", "r²SCAN+rVV10": 101.0, "r²SCAN": 92.8, "PBEsol": 99.3, "LDA": 105.4, "HSE06": 91.0}], "agreement": {"margin": 2.0, "all methods": {"on_each_member's_sign": {"agree": 5, "disagree": 0}, "on_each_pair's_order": {"agree": 9, "disagree": 0, "too_close_to_tell": 1}}, "r²SCAN against r²SCAN+rVV10": {"on_each_member's_sign": {"agree": 5, "disagree": 0}, "on_each_pair's_order": {"agree": 9, "disagree": 0, "too_close_to_tell": 1}, "mean_difference": -6.28, "mean_absolute_difference_as_percent_of_the_mean_size": 12.2, "mean_absolute_difference_in_changes_between_members_as_percent_of_their_mean_size": 3.5}, "PBEsol against r²SCAN+rVV10": {"on_each_member's_sign": {"agree": 5, "disagree": 0}, "on_each_pair's_order": {"agree": 10, "disagree": 0}, "mean_difference": 1.02, "mean_absolute_difference_as_percent_of_the_mean_size": 3.3, "mean_absolute_difference_in_changes_between_members_as_percent_of_their_mean_size": 5.7}, "LDA against r²SCAN+rVV10": {"on_each_member's_sign": {"agree": 5, "disagree": 0}, "on_each_pair's_order": {"agree": 10, "disagree": 0}, "mean_difference": 5.4, "mean_absolute_difference_as_percent_of_the_mean_size": 10.5, "mean_absolute_difference_in_changes_between_members_as_percent_of_their_mean_size": 2.7}, "HSE06 against r²SCAN+rVV10": {"on_each_member's_sign": {"agree": 5, "disagree": 0}, "on_each_pair's_order": {"agree": 10, "disagree": 0}, "mean_difference": -10.0, "mean_absolute_difference_as_percent_of_the_mean_size": 19.5, "mean_absolute_difference_in_changes_between_members_as_percent_of_their_mean_size": 7.1}}}, {"quantity": "the polarisation that reverses by the layered hexagonal structure, in μC/cm²", "methods_and_checks": ["DFT, from structures that the learned potential PET-MAD proposed. Each semilocal functional has its own relaxations, and any other method is a single point on those of r²SCAN+rVV10. A film is a bulk cell, strained from its own composition's stress-free wurtzite phase. The nearest checks against measurements follow, for r²SCAN+rVV10. The polarisation, against the remanent one of AlScN, AlBN, AlYN, AlGdN, GaScN and ZnMgO films: 7% off on 15 values (mark 10%); the changes are 37% off; 6 of 6 go the right way. This met our marks."], "members": [{"member": "Sc", "r²SCAN+rVV10": 129.2, "r²SCAN": 129.3, "PBEsol": 128.2, "LDA": 129.6}, {"member": "Y", "r²SCAN+rVV10": 123.2, "r²SCAN": 122.9, "PBEsol": 122.4, "LDA": 124.4}, {"member": "Gd", "r²SCAN+rVV10": 124.4, "r²SCAN": 123.7, "PBEsol": 123.5, "LDA": 125.7}, {"member": "La", "note": "No value, as the reversed state had 1 of its 24 columns turn back."}, {"member": "Lu", "r²SCAN+rVV10": 126.2, "r²SCAN": 125.9, "PBEsol": 125.4, "LDA": 127.5}, {"member": "In", "r²SCAN+rVV10": 140.0, "r²SCAN": 139.3, "PBEsol": 139.8, "LDA": 142.5}], "agreement": {"margin": 0.3, "all methods": {"on_each_member's_sign": {"agree": 5, "disagree": 0}, "on_each_pair's_order": {"agree": 10, "disagree": 0}}, "r²SCAN against r²SCAN+rVV10": {"on_each_member's_sign": {"agree": 5, "disagree": 0}, "on_each_pair's_order": {"agree": 10, "disagree": 0}, "mean_difference": -0.38, "mean_absolute_difference_as_percent_of_the_mean_size": 0.3, "mean_absolute_difference_in_changes_between_members_as_percent_of_their_mean_size": 5.2}, "PBEsol against r²SCAN+rVV10": {"on_each_member's_sign": {"agree": 5, "disagree": 0}, "on_each_pair's_order": {"agree": 10, "disagree": 0}, "mean_difference": -0.74, "mean_absolute_difference_as_percent_of_the_mean_size": 0.6, "mean_absolute_difference_in_changes_between_members_as_percent_of_their_mean_size": 4.4}, "LDA against r²SCAN+rVV10": {"on_each_member's_sign": {"agree": 5, "disagree": 0}, "on_each_pair's_order": {"agree": 10, "disagree": 0}, "mean_difference": 1.34, "mean_absolute_difference_as_percent_of_the_mean_size": 1.0, "mean_absolute_difference_in_changes_between_members_as_percent_of_their_mean_size": 11.2}}}]}